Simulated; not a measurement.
{"formula": "C15H11IO2S", "space_group": "P-1", "property": "refractive index and optical absorption", "method": {"name": "r²SCAN+rVV10 by independent particles, moved to HSE06's gap, without excitons, local fields, phonons or spin–orbit coupling", "program": "dft", "known_error": "In our tests on three crystals of molecules or rare-gas atoms the refractive index was 6 to 9% too high, partly because their relaxed cells are denser than the measured ones."}, "notes": ["Local fields, which are strong in a molecule or a molecular ion, would lower the index most along its bonds, and can halve the birefringence, though they hardly changed a carbonate's. If p, d or f levels of I form a band edge, spin–orbit coupling mixes them, which can brighten a weak or forbidden transition, though not one that parity forbids, and can shrink the spread between polarisations.", "The onsets rest on HSE06's gap, which is too narrow in such crystals, and leave out excitons, which lower a real edge and so take back much of that error, or reverse it. In our two tests, that gap lay 0.3 and 0.4 eV above the measured edge of absorption.", "Coordinates of k are in the reciprocal axes of the conventional cell.", "The remaining notes are on the crystal's structure and ground state.", "In a crystal of molecules, the gap in r²SCAN+rVV10 was typically 35 to 45% narrower than by G₀W₀ in our tests."], "structure": {"cell": {"a": 7.71, "b": 8.233, "c": 11.096, "alpha": 93.54, "beta": 92.92, "gamma": 110.6}, "sites": [["C", "2i", 0.02, 0.2062, 0.376], ["C", "2i", 0.0078, 0.7743, 0.8392], ["C", "2i", 0.0019, 0.6949, 0.1888], ["C", "2i", 0.0808, 0.294, 0.2743], ["C", "2i", 0.1304, 0.9507, 0.6362], ["C", "2i", 0.1604, 0.931, 0.8522], ["C", "2i", 0.2209, 0.0192, 0.7491], ["C", "2i", 0.2527, 0.0038, 0.9702], ["C", "2i", 0.2673, 0.935, 0.0785], ["C", "2i", 0.3726, 0.0783, 0.1646], ["C", "2i", 0.4255, 0.5892, 0.7283], ["C", "2i", 0.4173, 0.226, 0.0994], ["C", "2i", 0.4295, 0.0977, 0.2878], ["C", "2i", 0.471, 0.7349, 0.6613], ["C", "2i", 0.482, 0.6072, 0.8509], ["H", "2i", 0.0457, 0.2922, 0.0818], ["H", "2i", 0.049, 0.4374, 0.7834], ["H", "2i", 0.047, 0.7906, 0.2672], ["H", "2i", 0.0904, 0.2607, 0.4644], ["H", "2i", 0.1046, 0.282, 0.8686], ["H", "2i", 0.1998, 0.4142, 0.282], ["H", "2i", 0.1802, 0.0187, 0.557], ["H", "2i", 0.3417, 0.1385, 0.7585], ["H", "2i", 0.35, 0.4608, 0.6841], ["H", "2i", 0.3977, -0.013, 0.3413], ["H", "2i", 0.4527, 0.4942, 0.9022], ["O", "2i", 0.3424, 0.6935, 0.1927], ["O", "2i", 0.3431, 0.1813, 0.9824], ["S", "2i", 0.1992, 0.7118, 0.1034], ["I", "2i", 0.3927, 0.6989, 0.4746]], "relaxed_in": "r²SCAN+rVV10", "starting_structure": "a measured one from the Crystallography Open Database"}, "values": {"refractive_index_at_long_wavelengths": 1.92, "electronic_permittivity": 3.68, "refractive_index_at_589_nm": 2.01, "refractive_index_at_589_nm_by_polarisation": {"at 19° from a": 1.66, "at 35° from b": 1.98, "at 25° from c": 2.34}, "birefringence_at_long_wavelengths": 0.547, "birefringence_at_589_nm": 0.684, "abbe_number": 12, "onset_of_direct_absorption_at_1_per_μm_eV": 3.49, "onset_above_band_gap_eV": 0.04, "onset_of_direct_absorption_at_10_per_μm_eV": 3.56, "direct_absorption_at_589_nm_per_μm": 0, "efficiency_of_an_ideal_solar_cell_0.5_μm_thick_by_direct_absorption_percent": 1.3}, "ground_state": {"method": "r²SCAN+rVV10", "program": "dft", "energy_above_hull_meV_per_atom": 240, "magnetic_order": "none"}, "notes_on_the_results": {"notes": ["Every transition is moved up by 0.66 eV, which makes the least direct gap 3.49 eV, as in HSE06. The band gap in HSE06 is 3.45 eV, and without phonons nothing is absorbed between the two.", "The transition across r²SCAN+rVV10's least direct gap, at the zone-boundary point k = (0.5, 0, 0), is forbidden or nearly so: its Kane energy 2|p|²/m is under 0.01 eV. The first transition at that point whose mean Kane energy is 1 eV or more lies 0.04 eV higher. But absorption is strong just above that gap, so the transition across the least direct gap doesn't describe the edge.", "Some polarisation reaches 1 per μm at 3.49 eV, and at 3.88 eV all of them do, a spread of 0.40 eV. The first polarisation lies at 38° from c and the last at 14° from a, 87° apart.", "Up to 10 eV, the mean ε₂, smoothed by 0.1 eV, has peaks of 5.7 at 3.9 eV, 3.3 at 5.5 eV, 3.3 at 6.1 eV and 2.6 at 8.2 eV."]}, "run_times": {"this_property": ["HSE06 single point with band energies (60 atoms, 18 k-points, bands at 7 k-points): 35 s on 32 vCPUs (Intel Xeon).", "r²SCAN+rVV10 single point with independent-particle optics (60 atoms, 32 k-points, 259 bands, k·p interpolation between the k-points): 59 s on 16 vCPUs (Intel Xeon).", "r²SCAN+rVV10 single point with independent-particle optics (60 atoms, 32 k-points, 1 k-point for the optics, 86 empty bands): 42 s on 16 vCPUs (Intel Xeon).", "Together these used 46 vCPU-minutes."]}}